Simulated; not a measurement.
{"formula": "SiP2O7", "space_group": "Pa-3", "property": "the optical frequencies, with the atoms that move in each", "method": {"name": "lattice dynamics at Γ, starting from the crystal as relaxed in rev-vdW-DF2", "program": "VASP 6.6.1", "run_in": "rev-vdW-DF2", "as_run": ["VASP calculated the vibrations at Γ from displacements in rev-vdW-DF2, for the relaxed crystal."], "in_general": "The harmonic frequencies at the zone centre of the primitive cell are calculated in the ground state's own method and magnetic order, for a metal or an insulator. They leave out the longitudinal shift, anharmonicity and the rest of the zone, so they can't show that a crystal is stable. Against 15 or more crystals' measurements, r²SCAN's and HSE06's highest frequency was typically 2 or 3% off, more if soft. Our DFT code gives the force constants, or VASP the forces on displaced atoms, from which our own scripts take them. The scripts impose the crystal's symmetry and the acoustic sum rule, and find the modes.", "caveats": ["This is the small average cell, with straight P–O–P links. The real cubic crystal has a cell 27 times as large, in which most are bent."]}, "notes": ["VASP calculated the vibrations at Γ from displacements in rev-vdW-DF2, for the relaxed crystal."], "values": {"lowest_optical_vibration_at_Γ_in_cm⁻¹": 89, "highest_vibration_at_Γ_without_the_longitudinal_shift_in_cm⁻¹": 1313}, "structure": {"cell": {"a": 7.686}, "sites": [["Si", "4a", 0, 0, 0], ["P", "8c", 0.3797, 0.3797, 0.3797], ["O", "4b", 0.5, 0.5, 0.5], ["O", "24d", 0.0613, 0.6925, 0.3927]], "relaxed_in": "rev-vdW-DF2", "starting_structure": "a calculated one from the Materials Project"}, "notes_on_the_results": {"notes": ["Optical vibrations at Γ in cm⁻¹, each with the element that has the largest share of its kinetic energy: 89 (×2, 84% O), 96 (×3, 100% O), 102 (78% O), 109 (×3, 85% O), 132 (×3, 92% O), 173 (67% O), 201 (×3, 71% O), 222 (×3, 94% O), 226 (×2, 86% O), 237 (91% O), 241 (×2, 64% O), 255 (×3, 79% O), 258 (×3, 89% O), 313 (×3, 59% O), 357 (×3, 53% O), 357 (×3, 84% O), 365 (×3, 91% O), 370 (97% O), 383 (×2, 62% O), 387 (×3, 88% O), 388 (×2, 93% O), 412 (×3, 87% O), 416 (49% O), 416 (×2, 91% O), 420 (×3, 80% O), 420 (×3, 53% O), 426 (×3, 69% O), 529 (×2, 58% O), 547 (×3, 68% O), 560 (×3, 51% O), 593 (53% Si), 612 (×3, 51% Si), 635 (×3, 44% Si), 648 (×2, 43% Si), 665 (×3, 40% Si), 674 (79% P), 694 (×3, 72% P), 995 (82% O), 998 (×3, 79% O), 1104 (×2, 64% O), 1108 (×3, 63% O), 1152 (×3, 87% O), 1152 (×3, 95% O), 1160 (×3, 66% O), 1161 (96% O), 1165 (×2, 64% O), 1180 (×3, 67% O), 1213 (91% O), 1313 (×3, 69% O). In a polar crystal these are the transverse frequencies.", "Each element's frequency in cm⁻¹, if one of its atoms moved in every primitive cell, all in step, with the other atoms held, as a root mean square over sites and directions: Si 520, P 741 and O 655. The root mean square of all the frequencies at Γ, with the three acoustic ones as zero, is 662 cm⁻¹."]}, "run_times": {"this_calculation": ["VASP, rev-vdW-DF2 forces in one displaced cell for Γ phonons, 10 runs (40 atoms, 3×3×3 k-mesh): 3.9 to 18 min each on 16 vCPUs, summing to 83 min."]}}